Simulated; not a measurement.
{"formula": "Na2Se3", "space_group": "Pnma", "property": "point defect", "of": {"defect": "Sb on Se's site", "site": ["Se", "4c", 0.3813, 0.25, 0.197]}, "method": {"name": "DD-RSH-CAM supercell at one k-point, with the atoms held where r²SCAN left them after a search in PBEsol, and corrected for its size", "program": "VASP 6.6.1, with our DFT code for the band gap and the permittivities, our DFT code for the search for higher spins, and pydefect 0.10.1 for the correction", "known_error": "Four deep acceptors' levels were 0.4 to 1.2 eV deeper than measured."}, "notes": ["Only the nearest neighbours are listed, so longer bonds may be left out."], "caution": "Some of these results are doubtful; see the notes after them.", "values": {"host_band_gap_eV": 1.8, "stable_charges": [1, 0, -1], "transition_levels": [{"charges": "+1/0", "above_valence_band_eV": null, "below_conduction_band_eV": null}, {"charges": "0/-1", "above_valence_band_eV": 1.48, "below_conduction_band_eV": 0.31}]}, "structure": {"cell": {"a": 14.012, "b": 8.409, "c": 4.204}, "sites": [["Na", "8d", 0.1216, 0.0265, 0.2003], ["Se", "4c", 0.0204, 0.25, 0.647], ["Se", "4c", 0.2455, 0.25, 0.843], ["Se", "4c", 0.3813, 0.25, 0.197]], "relaxed_in": "r²SCAN", "starting_structure": "a guess, made by putting other elements into another crystal's structure, and relaxing or resizing it with learned potentials"}, "ground_state": {"method": "r²SCAN", "program": "our DFT code", "energy_above_hull_meV_per_atom": 0, "magnetic_order": "none"}, "notes_on_the_results": {"notes": ["Charges from +1 to −1 were calculated, in a supercell of 80 atoms whose images lie 11.9 Å apart. There, at one mean-value k-point, away from Γ, VASP relaxed eleven defect structures with PBEsol, and then, with r²SCAN, the best at each charge that the defect held. A relaxation stops, often at its first step in the second functional, once it is predicted to gain under 4 meV more in the first or 8 meV in the second, and that gain is counted. One that runs out of steps may have up to 50 meV left. The size correction (after Kumagai and Oba) uses a static permittivity of 6.0 to 18.8 by axis. Of three sites it is on the one that is lowest at a charge of −1, by 0.61 and 0.71 eV in PBEsol. Its other charges were started only there, and on another site its levels may differ.", "VASP then ran DD-RSH-CAM on three of the defect's structures and on the perfect cell, with the atoms held. Those are the states that were stable in r²SCAN or might become so, and the hybrid hasn't tested any other charge. The valence-band top is the perfect cell's highest level, moved by r²SCAN's step from its k-point to the true top, and the gap of 1.8 eV is DD-RSH-CAM's by our DFT code. DD-RSH-CAM's share of exact exchange falls from 100% at short range to 15% at long range, which is the inverse of the crystal's electronic permittivity, and is half way between at 0.4 Å.", "As the Fermi level rises through the gap, the defect's charge goes from +1 to 0, then −1. (0/−1) lies 1.48 eV above the valence-band top and 0.31 eV below the conduction-band bottom.", "At a charge of −1, it has 2 Se at 2.68 Å and 4 Na at 3.14 to 3.19 Å, where Se had 2 Se at 2.42 Å and 4 Na at 3.14 Å. At a charge of 0, with one unpaired electron and 62% of the atoms' spin on one Sb, it has 2 Se at 2.60 Å, where Se had 2 Se at 2.42 Å. At a charge of +1, it has 2 Se at 2.56 Å, where Se had 2 Se at 2.42 Å.", "Where a closed shell's last filled and first empty orbitals lay close in energy and were at least partly localised, our DFT code relaxed it in r²SCAN both without spin and as a triplet. For the charge of +1, where they lay 0.35 eV apart, the triplet puts a hole into the valence band, and so isn't counted as a state of the defect; its total energy is 0.24 eV higher than the closed shell's. For the charge of −1, where they lay 0.31 eV apart, the triplet was then relaxed in VASP too, and there it lies 0.01 eV higher than the closed shell. So the spin at −1 is unsure in r²SCAN. Our DFT code then ran DD-RSH-CAM on both spins, each held at its own structure in r²SCAN. In DD-RSH-CAM the triplet at +1 puts a carrier into a band. At the closed shell's structure instead, the triplet puts a carrier into a band. In DD-RSH-CAM the triplet at −1 is 0.18 eV higher than the closed shell. No state with opposed spins and no net moment was sought.", "At a charge of +1, DD-RSH-CAM leaves a force of 1.0 eV/Å, net of any in the perfect cell, on an atom, so that state might gain up to some tenths of an eV by relaxing.", "In the study in r²SCAN, the last electron at a charge of −1 is bound hardly more deeply, if at all, than one that traps itself in the perfect crystal, which gains perhaps 0.23 eV with its self-interaction avoided. So it may belong or pass to the host, and that charge may not be stable.", "With two or more holes, this defect may have a lower structure than the search found, since the atoms around it can then bond or move in more ways than were tried. So the values that this is likeliest to change aren't given, and the others are for the structures that were found.", "The remaining notes are on the crystal's structure and ground state.", "Learned potentials relaxed some other structures of this formula and put them higher, and DFT didn't calculate them, so one may still be lower.", "At its size, the gap in r²SCAN is typically 20 to 40% too narrow, by our tests, and can be under half the real one."]}, "run_times": {"this_property": ["Our DFT code, r²SCAN DFPT permittivity and Born charges with their ground state (20 atoms, 48 k-points, further k-points of its own for the field's response): 1.9 min on 16 vCPUs (Intel Xeon).", "Our DFT code, RPA@r²SCAN dielectric matrix at one q-point with its ground state (20 atoms, 2 k-points, 2,067 empty bands, 150 eV screening cutoff): 2.8 min on 16 vCPUs (Intel Xeon).", "Our DFT code, DD-RSH-CAM single point (20 atoms, 32 k-points): 3.1 min on 32 vCPUs (Intel Xeon).", "Our DFT code, DD-RSH-CAM's screened stand-in single point with band energies (20 atoms, 32 k-points, bands at 2 k-points): 3.7 min on 32 vCPUs (Intel Xeon).", "Our DFT code, r²SCAN single point (20 atoms, 30 k-points): 29 s on 4 vCPUs (Intel Xeon).", "Our DFT code, HSE06 single point with band energies (20 atoms, 32 k-points, bands at 2 k-points): 2.7 min on 32 vCPUs (Intel Xeon).", "Our DFT code, r²SCAN single point with band energies (20 atoms, 42 k-points, bands at 4 k-points): 45 s on 4 vCPUs (Intel Xeon).", "Our DFT code, r²SCAN DFPT Γ-point phonons, permittivity and Born charges with their ground state (20 atoms, 48 k-points, further k-points of its own for the field's response): 3.3 min on 16 vCPUs (Intel Xeon).", "Our DFT code, r²SCAN DFPT Γ-point phonons with their ground state (20 atoms, 180 k-points): 4.6 min on 16 vCPUs (Intel Xeon).", "pydefect, finite-size charge corrections, 18 runs: 2 to 4 s each on 4 vCPUs, summing to 55 s.", "Our DFT code, r²SCAN relaxation of a supercell's atoms, to compare its spins, 4 runs (80 atoms, 1 k-point): from 88 s (2 steps) to 40 min (spin-polarised, 11 steps) on 4 vCPUs (Intel Xeon), summing to 50 min.", "Our DFT code, DD-RSH-CAM single point of a supercell, to compare its spins, 5 runs (80 atoms, 1 k-point): from 3.0 min to 25 min (spin-polarised) on 4 vCPUs (Intel Xeon), summing to 82 min.", "Its runs, timed or not, include those on the perfect crystal, and the semilocal search for the defect's structures."]}}